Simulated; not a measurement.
{"film": "amorphous Ga–Zn oxide (Ga:Zn = 1:2)", "defect": "an oxygen vacancy", "method": "Plane-wave PAW DFT in VASP 6.6.1, with the potentials In_d, Ga_d_GW, Zn, O and H, at 450 eV, in a periodic amorphous cell of about 72 metal atoms, made self-consistent at the one k-point (¼, ¼, ¼). Each run begins with a rough one in PBEsol, which in a charged cell gives a BRMIX warning, as it starts from neutral atoms. Every run is a single point at a structure that r²SCAN relaxed in our DFT code, in a cell that a learned potential had quenched. A defect's structure is a minimum from a search about one site. It needn't be the lowest there, nor its charge the stable one. The cell has one defect for about 100 O, and a uniform background cancels any charge. Its O are matched to the perfect film's by the least movement, which also names any vacant site, and a distance from the defect is from the nearest of that site and its H. r²SCAN and LAK are meta-GGAs, and HSE06 is a screened hybrid. A quadrupole coupling, as NMR sees it, is C_Q = eQV_zz/h, where V_zz is the largest principal value in size of the electric field gradient at the nucleus, with the atoms at rest and no spin. η is that tensor's asymmetry, from 0 to 1, and near 1 the sign of C_Q means little. Q is 2.85783 for ²H, −25.58 for ¹⁷O, 772 for ¹¹⁵In, 107 for ⁷¹Ga and 122 for ⁶⁷Zn, in mb (Pyykkö, Mol. Phys. 116, 1328, 2018), the last good to 8%. The cores are frozen, so their polarisation is left out. The atoms described are any H, any hydroxyl's O, the nearest metal to any H on metal and, where electrons are trapped, the nearby metal or pair of metals whose spheres gain most s electrons in r²SCAN. Beside an H, those must also match the metals that hold the electrons in our DFT code. If that leaves no O or no metal, the most changed one is added, which is that within 4 Å whose 1s level the defect moves most, up or down. In, Ga and Zn count as bonded to O within 2.65, 2.35 and 2.5 Å, and to H within 2.45, 2.2 and 2.25, and H to O within 1.3.", "film's_making": "The film is modelled by 7 cubic, periodic and stoichiometric cells of 156 atoms, with no surface and no hydrogen of their own. A learned potential cooled each from a melt, at 30 K/ps from 1,900 to 700 K, at no pressure. Most compositions were cooled more slowly, but those like this one then tend to crystallise. 1 more of this film's cells was dropped for beginning to crystallise. r²SCAN relaxed the cells to zero pressure, though a cube keeps a shear stress of about 1 GPa, and aged them: it put a vacancy (neutral, and +2) or a proton at each O, or a hydride beside each metal atom, relaxed, undid that and relaxed again, and kept any form that was over 0.04 eV lower with no O–O or metal–metal bond. A wider search can still find lower ones. A sputtered or ALD film isn't made so, and its structure may differ.", "known_errors": "Against PySCF's r²SCAN with all electrons in 11 small molecules, the gradients at In, Ga and Zn were on average 10 to 12% too small with the usual potentials, and 2 to 4% with semicore ones, which free the next s and p shells. With either they were about 4% too small at O, and 3% too large at H. In four cells of amorphous InGaZnO₄, semicore potentials raised In's by 10%, Ga's by 9% and Zn's by 4%. No value here is corrected for that. In five defects' cells with the usual potentials, a cutoff of 600 eV or four k-points moved an element's in r²SCAN by under 1% on average. No larger cell was tried, and no second code has repeated a film.", "lab_check": "Against seven measured couplings of Zn, Ga and O in crystalline oxides and hydroxides, r²SCAN's median miss was 20%, which misses our bar of 15%, LAK's 20% and HSE06's 18%. r²SCAN's were 20 to 26% too small at three Ga, 43% at the one Zn, and up to 17% too large at three O. With semicore potentials, which we tried afterwards, its median miss was 18%. We found none at In or H, or in a film.", "series": "Quadrupole couplings: oxygen vacancies in amorphous Ga–Zn oxide (Ga:Zn = 1:2)", "cell": {"name": "cell 4, site 152", "atoms_with_no_defect": "Ga24 Zn48 O84", "side_Å": 12.56, "film's_density_g/cm³": 5.14}, "charge": "0", "metals_about_the_vacant_site_in_the_perfect_film": "GaZn3", "atoms_within_4_Å_of_the_defect_or_described_below,_by_their_numbers_in_this_cell,_xyz_in_Å": "the vacant site: 0.00 0.00 0.00; Zn 33: 0.81 -0.85 0.92; Ga 22: -0.82 1.19 0.93; Zn 24: 1.58 0.92 -1.16; Zn 43: -0.80 -1.42 -1.45; O 95: 2.63 -0.41 0.17; O 129: -1.49 2.37 -0.33; O 134: -2.24 -0.19 -1.82; O 118: 0.26 1.67 -2.47; O 83: 0.29 2.02 2.28; O 81: 1.09 -2.93 0.27; O 126: 0.75 -1.22 2.82; O 141: 2.26 2.28 0.21; Zn 38: -1.89 1.77 -2.12; O 98: 0.21 -1.30 -3.13; O 127: -2.91 -1.56 0.93; Zn 68: -3.42 -0.29 -0.28; O 110: -2.24 1.37 2.33; O 152: -1.52 -3.15 -1.08; Ga 21: 3.51 1.09 0.83; Ga 2: 0.05 0.44 -3.82; O 139: 2.97 0.37 -2.46", "nuclei": [{"nucleus": "¹⁷O of atom 95", "is": "the most changed O within 4 Å", "neighbours_(and_how_many_O_each_metal_has)": "Ga at 1.86 Å (4 O), Zn at 2.02 Å (3 O), Zn at 2.03 Å (5 O), Zn at 2.15 Å (4 O)", "from_the_defect_Å": 2.67, "in_the_perfect_film": "Ga at 1.83 Å (4 O), Zn at 1.92 Å (4 O), Zn at 1.98 Å (5 O), Zn at 2.47 Å (5 O)", "moved_from_there_Å": 0.29, "in_the_perfect_film_in_r²SCAN": {"C_Q_MHz": 4.49, "η": 0.43}, "C_Q_MHz": {"r²SCAN": 3.46, "LAK": 3.23, "HSE06": 3.54}, "η": {"r²SCAN": 0.6, "LAK": 0.63, "HSE06": 0.64}}, {"nucleus": "⁷¹Ga of atom 22", "is": "a metal with a share of the trapped electrons", "neighbours": "O at 1.86, 1.93 and 2.00 Å; nearest metal Zn at 2.60 Å", "from_the_defect_Å": 1.72, "in_the_perfect_film": "O at 1.82, 1.88, 1.89 and 1.94 Å; nearest metal Ga at 2.74 Å", "moved_from_there_Å": 0.23, "s_electrons_gained_in_r²SCAN": 0.09, "in_the_perfect_film_in_r²SCAN": {"C_Q_MHz": 24.6, "η": 0.37}, "C_Q_MHz": {"r²SCAN": 22.5, "LAK": 23.3, "HSE06": 23.5}, "η": {"r²SCAN": 0.42, "LAK": 0.41, "HSE06": 0.41}}, {"nucleus": "⁶⁷Zn of atom 33", "is": "a metal with a share of the trapped electrons", "neighbours": "O at 1.94, 2.02 and 2.20 Å; nearest metal Ga at 2.60 Å", "from_the_defect_Å": 1.49, "in_the_perfect_film": "O at 1.88, 1.92, 2.01 and 2.11 Å; nearest metal Zn at 2.81 Å", "moved_from_there_Å": 0.54, "s_electrons_gained_in_r²SCAN": 0.04, "in_the_perfect_film_in_r²SCAN": {"C_Q_MHz": -25.6, "η": 0.73}, "C_Q_MHz": {"r²SCAN": 21.8, "LAK": 22.5, "HSE06": 23.0}, "η": {"r²SCAN": 0.65, "LAK": 0.59, "HSE06": 0.62}}], "other_atoms_within_4_Å": {"columns": "the atom (and its neighbours), its distance from the defect in Å, C_Q in MHz in the perfect film in r²SCAN, the same here in r²SCAN, LAK and HSE06, and η here in r²SCAN", "rows": ["Zn 24 (4 O, was 5 O) 2.16 17.6 24.3 24.7 24.4 0.22", "Zn 43 (3 O, was 4 O) 2.18 -14.4 28.8 29.1 29.2 0.48", "O 129 (GaZn2) 2.82 4.85 4.92 4.66 5.08 0.70", "O 134 (Zn4) 2.89 -1.71 1.25 -1.18 1.34 1.00", "O 118 (GaZn3) 2.99 -1.55 1.62 1.54 1.65 0.96", "O 83 (Ga2Zn) 3.06 3.84 3.92 3.60 4.14 0.21", "O 81 (Ga2Zn2, was Ga2Zn) 3.14 4.91 4.59 4.35 4.75 0.28", "O 126 (Zn3) 3.16 5.09 5.12 4.69 5.33 0.66", "O 141 (GaZn3) 3.22 3.77 3.82 3.63 3.94 0.90", "Zn 38 (4 O) 3.35 -17.2 -19.5 -19.7 -20.1 0.77", "O 98 (GaZn3) 3.40 2.91 3.52 3.40 3.59 0.49", "O 127 (Zn3) 3.43 5.18 5.25 4.94 5.40 0.79", "Zn 68 (3 O) 3.44 53.3 52.3 53.2 53.1 0.46", "O 110 (Ga2Zn) 3.51 5.36 5.54 5.17 5.71 0.14", "O 152 (GaZn2) 3.66 4.92 4.87 4.51 5.06 0.28", "Ga 21 (4 O) 3.77 16.4 17.1 17.1 17.6 0.86", "Ga 2 (4 O) 3.84 15.1 13.2 13.4 13.7 0.74", "O 139 (Zn4) 3.87 3.85 3.67 3.53 3.75 0.57"]}, "run_times": ["r²SCAN ground state, with core levels and field gradients, in VASP, 2 runs (155 to 156 atoms): 469 to 521 s each on 16 vCPUs (Intel Xeon).", "LAK ground state, with core levels and field gradients, in VASP (155 atoms): 734 s on 16 vCPUs (AMD EPYC).", "HSE06 ground state, with core levels and field gradients, in VASP (155 atoms): 3,107 s on 16 vCPUs (AMD EPYC)."]}